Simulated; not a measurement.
{"formula": "ZnNiGaO4", "space_group": "C2/c", "property": "electric field gradients and quadrupole couplings", "method": {"name": "r²SCAN+U (U = 2.4 eV on Ni)", "program": "our DFT code", "known_error": "In our tests on 74 crystals, none a known magnet or with a U, 83 quadrupole couplings lay typically 10% from the measured ones, but small ones can be far off, and in four salts with nearly degenerate d orbitals Fe's Mössbauer splittings were mostly 1.6 to 3 times too large."}, "notes": ["The gradients are for atoms at rest. Vzz is the tensor's principal value of largest size. A coupling is the size of eQVzz/h, for the isotope's tabulated quadrupole moment Q (Stone, IAEA, INDC(NDS)-0833, 2021). A site's number counts its element's sites in the structure's order.", "The gradient at Ni is less sure than the known error says. In our repeats of gradients over 0.3 × 10²¹ V/m² that passed our other checks, our DFT code's and VASP's sizes differed by over a quarter at 17 of 48 sites of Ni and 12 of 44 of Ir, against 4% of all others.", "The gradients are those of the magnetic state, whose order, uneven filling of the orbitals or slight distortion can give a site a gradient or an asymmetry that the structure's symmetry forbids. Where it makes a site's atoms differ, the largest is given. An NQR line leaves out the hyperfine field of that order, which would split it.", "The remaining notes are on the crystal's structure and ground state.", "In our tests on oxides, the gap in r²SCAN with a U missed measured ones by 0.5 eV on average, and was about as often too wide as too narrow.", "r²SCAN+U can choose the wrong magnetic order, or give one to a crystal that really has none.", "With a U, an order of the d orbitals can distort a crystal far more than it really does."], "caution": "The crystal's structure or ground state is in some doubt; see the notes after the results.", "structure": {"cell": {"a": 8.136, "b": 8.109, "c": 5.897, "beta": 133.43}, "sites": [["Zn", "4e", 0, 0.38, 0.25], ["Ni", "4c", 0.25, 0.25, 0], ["Ga", "4a", 0, 0, 0], ["O", "8f", 0.0126, 0.2402, 0.9914], ["O", "8f", 0.2262, 0.0154, 0.9675]], "relaxed_in": "r²SCAN+U (U = 2.4 eV on Ni)", "starting_structure": "a calculated one from the Alexandria database"}, "values": {"sites": {"Zn": {"Vzz_1e21_V_per_m2": -0.53, "asymmetry": 0.13, "isotope": "67Zn", "quadrupole_coupling_size_MHz": 1.57, "highest_NQR_line_MHz": 0.468}, "Ni": {"Vzz_1e21_V_per_m2": -5.36, "asymmetry": 0.08, "isotope": "61Ni", "quadrupole_coupling_size_MHz": 21.0, "highest_NQR_line_MHz": 10.5}, "Ga": {"Vzz_1e21_V_per_m2": -3.75, "asymmetry": 0.5, "Vzz_axis": "at 23° to its shortest bond (to O)", "isotope": "69Ga", "quadrupole_coupling_size_MHz": 15.5, "highest_NQR_line_MHz": 8.07}, "O1": {"Vzz_1e21_V_per_m2": 5.29, "asymmetry": 0.56, "isotope": "17O", "quadrupole_coupling_size_MHz": 3.28, "highest_NQR_line_MHz": 0.931}, "O2": {"Vzz_1e21_V_per_m2": 4.3, "asymmetry": 0.44, "isotope": "17O", "quadrupole_coupling_size_MHz": 2.66, "highest_NQR_line_MHz": 0.771}}}, "ground_state": {"method": "r²SCAN+U", "program": "our DFT code", "energy_above_hull_meV_per_atom": 2, "magnetic_order": "antiferromagnetic", "kind_of_order_is_decided_in_this_method": false}, "notes_on_the_results": {"notes": ["By Löwdin's projections, Ga's p orbital along the axis of Vzz holds 0.46 electrons, and the two across it 0.44 each on average. These counts move charge from anions to cations, so they compare only between sites with like neighbours, and to about 0.03 electron. In our tests an imbalance of under 0.2 electron followed the gradient poorly.", "The remaining notes are on the crystal's structure and ground state.", "The crystal's relaxation began in space group Imma with 14 atoms in the primitive cell, and didn't keep that symmetry.", "The magnetic order is undecided, since the lowest states are too close to rank with confidence.", "The gap depends on the order: in r²SCAN+U and on the same k-points, another state, with a net moment of 1.0 μB per formula unit, has a gap that is 0.14 eV narrower.", "Against the structure on which the magnetic orders were first compared, the lowest one's relaxation strains the crystal by up to 3.0% and shifts atoms by up to 0.07 Å.", "The electrons with a U may settle in several states, and this is the lowest that a search found in this cell."]}, "run_times": {"this_property": ["Our DFT code, r²SCAN+U single point with electric field gradients (28 atoms, 300 k-points, spin-polarised): 4.0 min on 16 vCPUs (AMD EPYC).", "Our DFT code, r²SCAN+U single point (28 atoms, 300 k-points, spin-polarised): 5.8 min on 16 vCPUs (AMD EPYC).", "Together these used 2.6 vCPU-hours."]}}